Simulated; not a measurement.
{"formula": "LaPtAl3", "space_group": "I4mm", "property": "relaxed structure and formation energy", "method": {"name": "r²SCAN", "program": "dft", "known_error": "On alloys and other crystals with few anions or none in our tests, it missed measured formation enthalpies by 0.05 eV per atom and volumes by 1.5% on average. Its competing phases and elements may have used any of our builds. Put on one zero, their energies agreed within 0.13 meV per atom in nine of ten, but about one magnetic run in fifty ended in another state."}, "notes": ["A learned potential took the relaxation's first steps, and DFT finished it. No distortion of lower symmetry was looked for, except any that an order of spins or orbitals brings, so the crystal may be unstable against one.", "The values with spin–orbit coupling rest on a further run, with no atom moved. All the others leave it out.", "The hull is built from a list of measured and predicted phases of these elements, in the same method. Most of those were relaxed by a learned potential and then loosely by DFT, which in a few left the potential's cell as it was.", "In our tests the cohesive energies of 22 transition metals missed by 0.4 eV per atom on average, and a compound carries its elements' errors in proportion.", "The states at the Fermi level are averaged over about 0.1 eV.", "A label such as Al1 counts that element's sites, in the structure's order.", "The formation energy is relative to double hcp La, fcc Pt and fcc Al."], "values": {"formation_energy_eV_per_atom": -0.923, "energy_above_hull_meV_per_atom": 0, "cohesive_energy_eV_per_atom": 5.0, "band_gap_eV": 0.0, "states_at_fermi_level_per_eV_per_atom": 0.48, "unenhanced_sommerfeld_coefficient_mJ_per_K2_per_mol_of_atoms": 1.13, "density_g_per_cm3": 6.75, "volume_Å3_per_atom": 20.41, "magnetic_order": "none", "formation_energy_with_spin_orbit_eV_per_atom": -0.919, "band_gap_with_spin_orbit_eV": 0.0, "states_at_fermi_level_with_spin_orbit_per_eV_per_atom": 0.47, "dimensions_of_bonding": 3, "is_polar": true, "nearest_neighbours_Å": {"Pt–Al": 2.47, "La–Al": 3.22}, "neighbours": {"La": "12 Al (4 at 3.22, 4 at 3.42 and 4 at 3.50 Å) and 4 Pt at 3.43 Å", "Pt": "5 Al (1 at 2.47 and 4 at 2.50 Å) and 4 La at 3.43 Å", "Al1": "1 Pt at 2.47 Å, 4 Al at 2.75 Å and 4 La at 3.22 Å", "Al2": "2 Pt at 2.50 Å (121° apart), 6 Al (2 at 2.75 and 4 at 3.08 Å) and 4 La (2 at 3.42 and 2 at 3.50 Å) [distorted cuboctahedron]"}, "lowest_mixture_of_other_formulas": [{"formula": "La4Pt9Al24", "space_group": "P-1", "share_of_atoms": 0.463, "formation_energy_eV_per_atom": -0.968, "structure_is_by_analogy": true}, {"formula": "LaPtAl2", "space_group": "Cmcm", "share_of_atoms": 0.35, "formation_energy_eV_per_atom": -1.019, "structure_is_by_analogy": true}, {"formula": "LaAl2", "space_group": "Fd-3m", "share_of_atoms": 0.188, "formation_energy_eV_per_atom": -0.541, "structure_is_from": "the Materials Project"}], "energy_above_that_mixture_meV_per_atom": -17}, "structure": {"cell": {"a": 4.357, "c": 10.75}, "sites": [["La", "2a", 0, 0, 0], ["Pt", "2a", 0, 0, 0.3592], ["Al", "2a", 0, 0, 0.5885], ["Al", "4b", 0, 0.5, 0.2449]], "relaxed_in": "r²SCAN", "before_relaxation": {"source": "a calculated one from the Alexandria database", "space_group": "I4mm", "cell": {"a": 4.372, "c": 10.741}, "sites": [["La", "2a", 0, 0, 0], ["Pt", "2a", 0, 0, 0.3584], ["Al", "2a", 0, 0, 0.5884], ["Al", "4b", 0, 0.5, 0.2435]]}}, "notes_on_the_results": {"notes": ["Another structure of this formula, one built by analogy with a form of LaPtGa₃, in space group I-4m2, lies 117 meV per atom above the crystal.", "The relaxed crystal is itself among the listed phases, one from Alexandria.", "No lower state came from starting with parallel or opposed spins."]}, "run_times": {"relaxation_and_ground_state": ["The learned potential PET-MAD, first guess at the structure, which DFT may not use (5 atoms): 13 s on 4 vCPUs (Intel Xeon).", "r²SCAN single point, 10 runs: from 5 s (5 atoms, 8×8×8 k-mesh, light settings) to 38 s (10 atoms, 200 k-points, spin-polarised, light settings) on 4 vCPUs, summing to 2.1 min.", "r²SCAN single point (10 atoms, 256 k-points, spin-polarised, light settings): 13 s on 16 vCPUs (AMD EPYC).", "r²SCAN relaxation (5 atoms, 400 k-points, 5 steps): 7 s on 4 vCPUs (Intel Xeon 6975P-C).", "r²SCAN single point with band energies (5 atoms, 512 k-points, bands at 184 k-points): 11 s on 4 vCPUs (Intel Xeon 6975P-C).", "r²SCAN single point with density of states (5 atoms, 243 k-points, 1,944-point k-mesh for the density of states): 12 s on 4 vCPUs (Intel Xeon Platinum 8488C).", "r²SCAN+SOC single point with density of states (5 atoms, 243 k-points, 1,944-point k-mesh for the density of states): 29 s on 4 vCPUs (Intel Xeon Platinum 8124M).", "Together these used 17 vCPU-minutes."]}}